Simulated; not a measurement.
{"formula": "Ba3MgRhO6", "space_group": "R-3c", "property": "relaxed structure and formation energy", "method": {"name": "r²SCAN", "program": "dft", "known_error": "On oxides and halides in our tests, it missed measured formation enthalpies by 0.07 eV per atom and volumes by 1% on average. Its competing phases and elements may have used any of our builds. Put on one zero, their energies agreed within 0.13 meV per atom in nine of ten, but about one magnetic run in fifty ended in another state."}, "notes": ["A learned potential took the relaxation's first steps, and DFT finished it. No distortion of lower symmetry was looked for, except any that an order of spins or orbitals brings, so the crystal may be unstable against one.", "The hull is built from a list of measured and predicted phases of these elements, in the same method. Most of those were relaxed by a learned potential and then loosely by DFT, which in a few left the potential's cell as it was.", "In our tests the cohesive energies of 22 transition metals missed by 0.4 eV per atom on average, and a compound carries its elements' errors in proportion.", "The formation energy is relative to bcc Ba, hcp Mg, fcc Rh and O₂ molecules.", "Our list of phases has no other structure of this formula, so none was compared.", "The calculation leaves out spin–orbit coupling, which is strong on Rh, and can change or remove the moments, and with them the order and any gap.", "r²SCAN can choose the wrong magnetic order, or give one to a crystal that really has none."], "caution": "Some of these results are doubtful; see the notes after them.", "values": {"formation_energy_eV_per_atom": -2.432, "energy_above_hull_meV_per_atom": 0, "cohesive_energy_eV_per_atom": 5.19, "band_gap_eV": 0.12, "gap_is_direct": false, "least_direct_gap_eV": 0.27, "density_g_per_cm3": 6.28, "volume_Å3_per_atom": 15.26, "magnetic_order": "ferromagnetic", "kind_of_order_is_decided_in_this_method": false, "net_moment_μB_per_formula_unit": 1.0, "dimensions_of_bonding": 3, "is_polar": false, "nearest_neighbours_Å": {"Rh–O": 2.03, "Mg–O": 2.18, "Ba–O": 2.64}, "neighbours": {"Ba": "8 O at 2.64 to 2.86 Å", "Mg": "6 O at 2.18 Å [MgO₆ trigonal prism]", "Rh": "6 O at 2.03 Å [RhO₆ octahedron, angles 84 to 96°]", "O": "1 Rh at 2.03 Å, 1 Mg at 2.18 Å and 4 Ba at 2.64 to 2.86 Å"}, "shortest_distances_of_other_pairs_Å": {"Mg–Rh": 2.81, "Ba–Rh": 3.38, "Ba–Mg": 3.71, "Ba–Ba": 3.75}, "lowest_mixture_of_other_formulas": [{"formula": "Ba5Rh2O9", "space_group": "P321", "share_of_atoms": 0.485, "formation_energy_eV_per_atom": -2.247, "structure_is_by_analogy": true}, {"formula": "Ba4RhO6", "space_group": "R-3c", "share_of_atoms": 0.333, "formation_energy_eV_per_atom": -2.388, "structure_is_by_analogy": true}, {"formula": "MgO", "space_group": "Fm-3m", "share_of_atoms": 0.182, "formation_energy_eV_per_atom": -2.973, "structure_is_from": "the Materials Project"}], "energy_above_that_mixture_meV_per_atom": -6}, "structure": {"cell": {"a": 10.175, "c": 11.232}, "sites": [["Ba", "18e", 0.3642, 0, 0.25], ["Mg", "6a", 0, 0, 0.25], ["Rh", "6b", 0, 0, 0], ["O", "36f", 0.0184, 0.1623, 0.3853]], "relaxed_in": "r²SCAN", "before_relaxation": {"source": "a guess, made by putting other elements into another crystal's structure, and relaxing or resizing it with learned potentials", "space_group": "R-3c", "cell": {"a": 10.126, "c": 11.231}, "sites": [["Ba", "18e", 0.3651, 0, 0.25], ["Mg", "6a", 0, 0, 0.25], ["Rh", "6b", 0, 0, 0], ["O", "36f", 0.0182, 0.1627, 0.3847]]}}, "notes_on_the_results": {"notes": ["Through its 8 O, Ba shares faces with 4 Ba and 2 Rh, edges with 4 Ba and 3 Mg, and corners with 4 Ba, 2 Mg and 2 Rh. Through its 6 O, Mg shares faces with 2 Rh, edges with 9 Ba, and corners with 6 Ba. Through its 6 O, Rh shares faces with 6 Ba and 2 Mg, and corners with 6 Ba.", "The relaxed crystal is itself among the listed phases, one built by analogy with a form of Sr₃MgRhO₆.", "The magnetic order is undecided, since the lowest states are too close to rank with confidence.", "A distortion to a lower symmetry strains the crystal by up to 1.1% and shifts atoms by up to 0.04 Å, which is averaged out in the structure that is given. Before that averaging, Rh has 6 O (2 at 2.00, 2 at 2.01 and 2 at 2.07 Å).", "The band gap is indirect, from the zone-boundary point k = (0.5, 0.5, 0) to a point near k = (0.05, 0, 0.37). Both edges of the gap belong to the minority spin. The least direct gap within one spin lies at Γ. Here k is in the reciprocal axes of the conventional cell.", "Without a U, the gap in r²SCAN of a compound with moments on an open d shell can be several times too narrow."]}, "run_times": {"relaxation_and_ground_state": ["The learned potential PET-MAD, first guess at the structure, which DFT may not use (22 atoms): 17 s on 4 vCPUs (AMD EPYC).", "r²SCAN single point, 3 runs (22 atoms): from 18 s (108 k-points, light settings) to 24 s (54 k-points, spin-polarised, light settings) on 4 vCPUs (AMD EPYC), summing to 66 s.", "r²SCAN single point, 22 runs (spin-polarised): from 10 s (22 atoms, 108 k-points, light settings) to 70 s (44 atoms, 60 k-points) on 16 vCPUs, summing to 11 min.", "r²SCAN relaxation, 5 runs (spin-polarised): from 25 s (22 atoms, 128 k-points, 2 steps) to 4.9 min (44 atoms, 72 k-points, 11 steps) on 16 vCPUs (AMD EPYC), summing to 10 min.", "r²SCAN single point with band energies, 3 runs (22 atoms, 128 k-points, spin-polarised): from 19 s (bands at 11 k-points) to 40 s (bands at 130 k-points) on 16 vCPUs (AMD EPYC), summing to 90 s.", "Together these used 6.2 vCPU-hours."]}}